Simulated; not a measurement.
{"formula": "Y2MnSe4", "space_group": "Fd-3m", "property": "surface energy and band edges", "of": {"face": "(1 1 0)", "terminations": ["YMnSe2, with YSe2 at 2.04 Å beneath it as cut", "YSe2, with YMnSe2 at 2.04 Å beneath it as cut"]}, "method": {"name": "r²SCAN+rVV10 on a slab", "program": "dft"}, "notes": ["The cut breaks 8.5 Y–Se (2.85 Å) and 2.1 Mn–Se (2.56 Å) bonds per nm², for the two new faces together.", "The slab's two sides differ, so its energy and stress are their means, and any pair of numbers is in the order of the terminations.", "The slab is bare and stoichiometric. A learned potential (PET-OMat) chose its cut.", "The remaining notes are on the crystal's structure and ground state.", "Without a U, the gap in r²SCAN+rVV10 of a compound with moments on an open d shell can be several times too narrow.", "r²SCAN+rVV10 can choose the wrong magnetic order, or give one to a crystal that really has none."], "caution": "Some of these results are doubtful; see the notes after them.", "values": {"mean_surface_energy_J_per_m2": null, "ionisation_energy_eV": null, "electron_affinity_eV": null}, "structure": {"origin_choice": 2, "cell": {"a": 11.53}, "sites": [["Y", "16c", 0, 0, 0], ["Mn", "8b", 0.375, 0.375, 0.375], ["Se", "32e", 0.247, 0.247, 0.247]], "relaxed_in": "r²SCAN+rVV10", "starting_structure": "a calculated one, made by putting other elements into a structure from the Materials Project or the Crystallography Open Database and relaxing it with the learned potential PET-OMat", "slab": {"atoms": 84, "thickness_A": 24.5, "surface_cell": {"a": 8.15, "b": 11.53, "gamma": 90.0}}}, "ground_state": {"method": "r²SCAN+rVV10", "program": "dft", "energy_above_hull_meV_per_atom": 20, "magnetic_order": "antiferromagnetic"}, "notes_on_the_results": {"notes": ["As cut, the slab has an electric field inside, from a polar cut or from charge that passes between its sides, and it wasn't relaxed. Another termination of this face needn't have one. Such a field tilts a slab's levels, and makes its energy depend on its thickness. So its figures are unreliable, and none is given as a value."], "on_the_method": {"known_error": "None applies, since it gives no value."}}, "run_times": {"this_property": ["The learned potential PET-OMat, first guess at the structure, which DFT may not use (28 atoms): 8 s on 4 vCPUs (AMD EPYC).", "The learned potential PET-OMat, screening and relaxations of candidate slabs, 4 runs: from 77 s (at most 96 atoms, 1 face) to 4.4 min (at most 96 atoms, 7 faces) on 16 vCPUs (AMD EPYC), summing to 10 min.", "r²SCAN+rVV10 single point, 19 runs (spin-polarised): from 12 s (28 atoms, 18 k-points) to 17 min (84 atoms, 35 k-points, cell with vacuum) on 16 vCPUs (AMD EPYC), summing to 65 min.", "r²SCAN+rVV10 relaxation in a fixed cell, 6 runs (spin-polarised, cell with vacuum): from 1.7 min (56 atoms, 2 k-points, 7 steps) to 5.5 min (112 atoms, 2 k-points, 7 steps) on 16 vCPUs (AMD EPYC), summing to 20 min.", "r²SCAN+rVV10 single point with band energies, 4 runs (spin-polarised): from 17 s (28 atoms, 18 k-points, bands at 1 k-point) to 16 min (112 atoms, 6 k-points, bands at 17 k-points, cell with vacuum) on 16 vCPUs (AMD EPYC), summing to 31 min.", "HSE06 single point (28 atoms, 8 k-points, spin-polarised): 38 s on 32 vCPUs (AMD EPYC).", "HSE06 single point, 3 runs (56 atoms, spin-polarised, cell with vacuum): from 3.6 min (2 k-points) to 6.4 min (4 k-points) on 16 vCPUs (AMD EPYC), summing to 14 min.", "Together these used 38 vCPU-hours.", "These runs were for 4 cuts of its faces together."]}}